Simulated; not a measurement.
{"subject": "Segregation of Sn in place of Si to the (112)[1-10] symmetric tilt boundary of MoSi2 (C11b)", "series": ["Guests in place of Si at the (112)[1-10] symmetric tilt boundary of MoSi2 (C11b), in which the guest changes", "Sn in place of Si at the grain boundaries of MoSi2 (C11b), in which the boundary changes"], "method": "Plane-wave PAW r²SCAN, at a cutoff of 450 eV, with no spin–orbit coupling, zero-point energy or entropy. The periodic cell has 168 sites and one guest for every 0.82 nm² of the boundary, 9.1 Å from its images. Its size is fixed, and its second boundary, whose atoms are held, is 14.1 Å away. The learned potential PET-MAD proposed forms at the boundary from 36 starts. r²SCAN relaxed 4 of those forms, mostly the likeliest to be lowest. The perfect crystal, in a cell of 81 sites, was searched likewise. Throughout, the perfect crystal included, the guest replaces one Si atom. It may prefer another sort of site, which isn't compared here. A guest beside a vacancy wasn't tried, and a large one may lie lower there. Relaxations ran to 0.015 eV/Å, looser than the program's default, on 5 k-points with a Gaussian smearing of 0.25 eV. Each energy is a single point on 24 k-points, at a smearing of 0.15 eV, with a search for lower electronic states, extrapolated to no smearing. In those the program solves a few k-points and interpolates to the rest, which isn't its default, and the search's trials take a coarser mesh. The other cells' meshes are about as dense. The other methods are such single points on r²SCAN's lowest structures, scaled to their own volume of MoSi2: PBEsol (300 eV, lengths × 0.9978) and RPBE (300 eV, lengths × 1.0101). Neighbours are an element's atoms up to 1.25 times as far as its nearest. A Bader charge is left out where the program warned that the basins are ill-defined. A segregation energy is a form's energy less that of the guest's lowest form in the perfect crystal, so a negative one means that the boundary binds it. Whether the guest would dissolve or precipitate isn't tested.", "known_errors": "In our tests on 6 cases in conducting compounds, twice the area moved the lowest segregation energy by 0.03 eV on average (3% of the mean size, and at most 0.05 eV), and the change in the work of separation by 0.02 eV on average (2% of the mean size, and at most 0.03 eV). Harder searches on other potentials found a form over 0.05 eV lower, in the bulk or at the boundary, in 1 of 20 random cases, and on the faces in 1 of 20. The wider cells were of NiAl, RuAl and TiN, the searches were in those, ZrN and TaN, and neither had a silicide or an antisite. In MoSi2 and WSi2 a defect's energy can converge slowly with the cell's size. So a weak binding's sign may differ at a lower coverage. For Si sites at this twin the two cells' errors mostly cancel, so the perfect crystal's usual cell is kept. ", "lab_check": "Too few measurements could be compared to pass or fail our segregation energies in conducting compounds. Against the only one, a loosely measured free energy in NiAl, r²SCAN bound the guest too strongly, by 438% of the measured size.", "clean_boundary": {"method": "r²SCAN", "crystal": "C11b", "disorientation_deg": 60.05, "energy_J_m2": 1.623, "excess_volume_A": 0.39, "work_of_separation_J_m2": 3.45, "roomiest_hole_radius_A": 2.3, "roomiest_hole_radius_in_the_bulk_A": 1.73, "repeat_in_coincidence_cells": 1, "found_by": "A search of 1,605 trials on interatomic potentials, ranked by the learned PET-MAD, varied the grains' slide, the boundary's number of atoms and its repeat, at the crystal's composition. r²SCAN relaxed the lowest candidates, and this is the lowest of those that ended soundly, or the simplest that ties with it."}, "in_the_perfect_crystal": [{"form": "in place of Si", "r²SCAN": {"site_without_the_guest": {"neighbours": "9 Si at a mean 2.88 Å and 5 Mo at a mean 2.60 Å", "Voronoi_volume_A3": 13.4}, "guest_to_neighbours_A": {"Mo": [2.66, 2.7, 2.7, 2.7, 2.7], "Si": [2.67, 2.69, 2.69, 2.69, 2.69, 3.2, 3.2, 3.2, 3.2]}, "guest_Voronoi_volume_A3": 14.5, "largest_move_of_the_host_A": 0.09, "guest_Bader_charge_e": 0.24}}], "at_the_boundary": [{"form": "in place of Si, on the plane", "such_places_per_nm2": 9.78, "r²SCAN": {"site_without_the_guest": {"neighbours": "4 Si at a mean 2.48 Å and 4 Mo at a mean 2.62 Å", "Voronoi_volume_A3": 13.9}, "guest_off_that_site_A": 1.32, "guest_to_neighbours_A": {"Si": [2.59, 2.76, 2.76, 2.76, 2.76], "Mo": [2.77, 2.77, 2.96, 2.96]}, "guest_Voronoi_volume_A3": 18.1, "largest_move_of_the_host_A": 2.22, "guest_Bader_charge_e": 0.33, "segregation_energy_eV": -0.81}}, {"form": "in place of Si, 1.3 Å from the plane (the roomiest site)", "such_places_per_nm2": 9.78, "r²SCAN": {"site_without_the_guest": {"neighbours": "5 Si at a mean 2.65 Å and 5 Mo at a mean 2.66 Å", "Voronoi_volume_A3": 14.5}, "guest_to_neighbours_A": {"Mo": [2.69, 2.7, 2.74, 2.74, 2.87], "Si": [2.71, 2.73, 2.73, 2.75, 2.8]}, "guest_Voronoi_volume_A3": 16.1, "largest_move_of_the_host_A": 0.15, "guest_Bader_charge_e": 0.14, "segregation_energy_eV": -0.66}}, {"form": "in place of Si, 2.8 Å from the plane", "such_places_per_nm2": 9.78, "r²SCAN": {"site_without_the_guest": {"neighbours": "9 Si at a mean 2.86 Å and 5 Mo at a mean 2.64 Å", "Voronoi_volume_A3": 13.7}, "guest_to_neighbours_A": {"Mo": [2.68, 2.68, 2.68, 2.74, 2.82], "Si": [2.69, 2.72, 2.72, 2.76, 2.78, 2.99, 2.99, 3.25, 3.25]}, "guest_Voronoi_volume_A3": 14.8, "largest_move_of_the_host_A": 0.1, "guest_Bader_charge_e": 0.23, "segregation_energy_eV": -0.28}}, {"form": "in place of Si, 3.6 Å from the plane (the tightest site)", "such_places_per_nm2": 9.78, "r²SCAN": {"site_without_the_guest": {"neighbours": "5 Si at a mean 2.57 Å and 5 Mo at a mean 2.60 Å", "Voronoi_volume_A3": 13.0}, "guest_to_neighbours_A": {"Si": [2.53, 2.63, 2.65, 2.71, 2.71, 3.14, 3.14], "Mo": [2.63, 2.67, 2.68, 2.68, 2.72]}, "guest_Voronoi_volume_A3": 14.1, "largest_move_of_the_host_A": 0.13, "segregation_energy_eV": 0.38}}], "lowest_form": {"segregation_energy_eV": {"r²SCAN": -0.81, "PBEsol": -0.92, "RPBE": -0.87}, "agreement": "The methods agree on the sign. In r²SCAN, PBEsol and RPBE the boundary binds the guest. They span 0.11 eV, or 12% of the largest."}, "cohesion": {"method": "The cell is parted at the weakest cut that was found for the clean boundary (others may be as weak) by 13 Å of vacuum, with a dipole correction, and relaxed. The change in the work of separation is the guest's energy on the faces less that in its lowest form at the boundary (Rice and Wang's measure), so a positive one strengthens it and a negative one embrittles it. This is ideal brittle parting, with no plasticity, and it matters only as far as the guest gathers there. r²SCAN relaxed 2 of the potential's forms on the faces.", "lab_check": "Too few measurements could be compared to pass or fail our changes to cohesion in conducting compounds. r²SCAN had the right sign for 0 of 2 guests that mechanical tests find to strengthen NiAl's boundaries, or for 2 of 2 with the guest left where the cut finds it. No other compound was checked.", "with_the_guest_in_its_lowest_form_on_or_just_under_either_face": {"form": "in place of Si, 0.5 Å beyond the outermost plane of a face that ends in Si", "r²SCAN": {"site_without_the_guest": {"neighbours": "1 Si at a mean 2.34 Å and 3 Mo at a mean 2.57 Å"}, "guest_off_that_site_A": 0.46, "guest_to_neighbours_A": {"Si": [2.67, 3.18], "Mo": [2.74, 2.74, 3.15]}, "largest_move_of_the_host_A": 0.06, "guest_Bader_charge_e": 0.04, "change_in_work_function_eV": -0.14, "segregation_energy_eV": -2.18}, "change_in_work_of_separation_eV_per_guest": {"r²SCAN": -1.37, "PBEsol": -1.23, "RPBE": -1.29}, "at_this_coverage": {"r²SCAN": {"J_m2": -0.27, "percent_of_the_clean_work": -7.8}}, "agreement": "The methods agree on the sign. In r²SCAN, PBEsol and RPBE it lowers the work of separation of the boundary. They span 0.14 eV, or 10% of the largest."}, "with_the_guest_left_where_that_cut_finds_it": "the same form"}, "structure": {"about": "The lowest form at the boundary, relaxed in r²SCAN, in Å, from the guest outwards. The boundary is normal to z.", "cell": [[9.056, 0.0, 0.0], [4.528, 9.035, 0.0], [0.0, 0.0, 28.2]], "atoms": "Sn 0.00 0.00 0.00; Si 0.00 -2.59 0.00; Si 2.30 0.58 1.41; Si -2.30 0.58 -1.40; Si 2.30 0.58 -1.41; Si -2.30 0.58 1.40; Mo 0.00 1.68 2.20; Mo 0.00 1.68 -2.20; Mo 2.39 -1.76 0.00; Mo -2.39 -1.76 0.00; Si 0.00 -0.61 -3.44; Si 0.00 -0.61 3.44; Mo 2.26 2.82 0.00; Mo -2.27 2.82 0.00; Mo 0.00 -2.96 -2.26; Mo 0.00 -2.96 2.26; Si -2.24 -1.73 -2.74; Si 2.24 -1.73 2.74; Si 2.24 -1.73 -2.74; Si -2.25 -1.73 2.74; Si 0.00 3.84 1.13; Si 0.00 3.84 -1.13; Si 2.26 2.78 2.77; Si -2.26 2.78 -2.77; Si -2.26 2.78 2.77; Si 2.26 2.78 -2.77; Mo -2.26 0.51 -4.09; Mo 2.26 0.51 4.09; Mo 2.26 0.51 -4.09; Mo -2.26 0.51 4.09; Si -4.53 -0.68 -1.15; Si -4.53 -0.68 1.15; Si -2.32 -3.95 -1.39; Si 2.31 -3.95 1.39; Si 2.32 -3.95 -1.39; Si -2.32 -3.95 1.39; Si 0.00 1.62 -4.74; Si 0.00 1.62 4.74; Si 0.00 3.89 3.57; Si 0.00 3.89 -3.57; Mo 4.53 1.64 2.23; Mo 4.53 1.64 -2.23; Si 0.00 -2.89 -4.83; Si 0.00 -2.89 4.83; Si -4.53 -0.64 -3.57; Si -4.53 -0.64 3.57; Mo -4.53 -2.88 -2.21; Mo -4.53 -2.89 2.22; Si 4.53 3.81 1.14; Si 4.53 3.81 -1.14; Mo 0.00 -0.62 -6.07; Mo 0.00 -0.62 6.07; Si -2.26 -1.73 -5.41; Si 2.26 -1.73 -5.41; Si 2.26 -1.73 5.41; Si -2.26 -1.73 5.41; Mo -2.26 -4.00 -4.11; Mo 2.26 -4.00 -4.11; Mo 2.26 -4.00 4.11; Mo -2.27 -4.00 4.11; Si -2.26 2.78 -5.42; Si -2.26 2.78 5.42; Si 2.26 2.78 5.42; Si 2.26 2.78 -5.42; Si 4.53 1.63 4.76; Si 4.53 1.63 -4.76; Si 4.53 3.90 3.56; Si 4.53 3.90 -3.55; Si -2.26 0.50 -6.71; Si -2.26 0.50 6.71; Si 2.26 0.50 -6.71; Si 2.26 0.50 6.71; Si -4.53 -2.89 -4.76; Si -4.53 -2.89 4.76; Mo 0.00 3.89 6.10; Mo 0.00 3.90 -6.10; Si 0.00 1.65 -7.40; Si 0.00 1.65 7.40; Mo -4.53 -0.62 -6.10; Mo -4.53 -0.62 6.10; Si 0.00 -2.87 -7.42; Si 0.00 -2.87 7.42; Si -2.27 -4.02 -6.71; Si 2.27 -4.02 -6.71; Si 2.27 -4.02 6.71; Si -2.27 -4.02 6.71; Mo -2.26 -1.75 -8.02; Mo -2.26 -1.75 8.02; Mo 2.26 -1.75 -8.02; Mo 2.26 -1.75 8.02; Mo 4.53 3.89 6.10; Mo 4.53 3.89 -6.10; Si 0.00 -0.63 -8.69; Si 0.00 -0.63 8.69; Mo -2.26 2.77 -8.02; Mo -2.26 2.77 8.02; Mo 2.26 2.77 -8.02; Mo 2.26 2.76 8.02; Si 4.53 1.64 -7.41; Si 4.53 1.64 7.41; Si -4.53 -2.87 -7.40; Si -4.53 -2.87 7.40; Si 0.00 3.88 8.69; Si 0.00 3.88 -8.69; Si -2.26 0.51 -9.36; Si -2.26 0.51 9.36; Si 2.26 0.51 -9.36; Si 2.26 0.51 9.36; Si -4.53 -0.64 -8.69; Si -4.53 -0.64 8.70; Mo 0.00 1.63 -10.01; Mo 0.00 1.63 10.01; Mo 0.00 -2.88 -10.01; Mo 0.00 -2.88 10.01; Si -2.26 -4.00 -9.36; Si 2.27 -4.00 -9.36; Si -2.26 -4.00 9.36; Si 2.27 -4.00 9.36; Si 4.53 3.88 -8.69; Si 4.53 3.88 8.69; Si -2.26 -1.75 -10.55; Si -2.26 -1.75 10.55; Si 2.27 -1.75 -10.55; Si 2.27 -1.75 10.55; Mo 4.53 1.63 -10.01; Mo 4.53 1.63 10.01; Si -2.26 2.77 -10.55; Si -2.26 2.77 10.55; Si 2.27 2.77 -10.55; Si 2.27 2.77 10.55; Mo -4.53 -2.88 -10.01; Mo -4.53 -2.88 10.01; Si 0.00 -0.63 -11.36; Si 0.00 -0.63 11.36; Si 0.00 3.89 -11.36; Si 0.00 3.89 11.36; Mo -2.26 0.51 -11.90; Mo -2.26 0.51 11.90; Mo 2.27 0.51 -11.90; Mo 2.27 0.51 11.90; Si -4.53 -0.63 -11.36; Si -4.53 -0.63 11.36; Mo -2.26 -4.01 -11.90; Mo -2.26 -4.01 11.90; Mo 2.27 -4.01 -11.90; Mo 2.27 -4.01 11.90; Si 4.53 3.89 -11.36; Si 4.53 3.89 11.36; Si 0.00 1.55 -12.76; Si 0.00 1.55 12.76; Si 0.00 -2.97 -12.76; Si 0.00 -2.97 12.76; Si -2.26 -1.69 -12.97; Si -2.26 -1.69 12.97; Si 2.27 -1.69 -12.97; Si 2.27 -1.69 12.97; Si -2.26 2.83 -12.97; Si -2.26 2.83 12.97; Si 2.27 2.83 -12.97; Si 2.27 2.83 12.97; Si 4.53 1.55 -12.76; Si 4.53 1.55 12.76; Si -4.52 -2.97 -12.76; Si -4.52 -2.97 12.76; Mo 0.00 -0.67 -14.10; Mo 0.00 3.85 -14.10; Mo -4.52 -0.67 -14.10; Mo 4.53 3.85 -14.10"}, "run_times": ["relaxations with the learned potential PET-MAD, which propose the guest's sites, 3 runs (81 to 168 atoms): 47 to 346 s each on 16 vCPUs (AMD EPYC).", "r²SCAN relaxation, 12 runs (81 to 168 atoms): 65 to 560 s each on 8 vCPUs (AMD EPYC).", "r²SCAN single point, with a search for lower electronic states, in the DFT code, 2 runs (81 atoms): 302 to 332 s each on 8 vCPUs (AMD EPYC).", "PBEsol stresses of the perfect crystal, for its lattice, in the DFT code (3 atoms): 20 s on 16 vCPUs (AMD EPYC).", "PBEsol single point, with a search for lower electronic states, in the DFT code, 2 runs (81 atoms): 120 to 132 s each on 8 vCPUs (AMD EPYC).", "RPBE stresses of the perfect crystal, for its lattice, in the DFT code (3 atoms): 19 s on 16 vCPUs (AMD EPYC).", "RPBE single point, with a search for lower electronic states, in the DFT code, 2 runs (81 atoms): 111 to 124 s each on 8 vCPUs (AMD EPYC).", "r²SCAN single point, with a search for lower electronic states, in the DFT code, 6 runs (168 atoms): 41 to 55 s each on one H200.", "PBEsol single point, with a search for lower electronic states, in the DFT code (168 atoms): 277 s on 16 vCPUs (AMD EPYC).", "PBEsol single point, with a search for lower electronic states, in the DFT code, 3 runs (168 atoms): 28 to 33 s each on one H200.", "RPBE single point, with a search for lower electronic states, in the DFT code (168 atoms): 329 s on 16 vCPUs (AMD EPYC).", "RPBE single point, with a search for lower electronic states, in the DFT code (168 atoms): 23 s on one H100.", "r²SCAN single point, with a search for lower electronic states, in the DFT code (168 atoms): 58 s on one H100.", "RPBE single point, with a search for lower electronic states, in the DFT code, 2 runs (168 atoms): 24 to 31 s each on one H200."]}